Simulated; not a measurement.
{"formula": "SrPt3P", "space_group": "P4/nmm", "property": "Raman spectrum", "method": {"name": "harmonic modes at Γ, from force constants by perturbation theory in r²SCAN", "program": "The DFT code, with our own scripts for the modes and their symmetries", "known_error": "In our tests on 8 metals, half of 23 measured Raman lines were met within 2.1%, but three were 13 to 15% off."}, "notes": ["Only a few kinds of bond are examined in naming a mode's motion, so it may also stretch others.", "The lines' areas aren't calculated.", "The k-points can move a metal's low modes far: in our tests a denser mesh raised one by half in one metal, and made a large imaginary one real in another.", "The values leave out spin–orbit coupling."], "caution": "Some of these results are doubtful; see the notes after them.", "structure": {"origin_choice": 2, "cell": {"a": 5.834, "c": 5.416}, "sites": [["Sr", "2a", 0.75, 0.25, 0], ["Pt", "2c", 0.25, 0.25, 0.1367], ["Pt", "4e", 0, 0, 0.5], ["P", "2c", 0.25, 0.25, 0.724]], "relaxed_in": "r²SCAN", "starting_structure": "a calculated one from the Materials Cloud three-dimensional crystals database, as copied in the data set Massive Atomic Diversity"}, "values": {"lines_allowed_by_symmetry": 6, "strongest_line_cm-1": null, "strongest_line_percent_of_area": null, "strongest_line_efficiency_1e-9_per_cm_per_sr": null, "total_efficiency_1e-9_per_cm_per_sr": null, "lines": [{"frequency_cm-1": 70, "symmetry": "Eg", "kinetic_energy_and_motion": "Pt 79%, Sr 21%"}, {"frequency_cm-1": 105, "symmetry": "B1g", "kinetic_energy_and_motion": "Sr 100%"}, {"frequency_cm-1": 115, "symmetry": "A1g", "kinetic_energy_and_motion": "Pt 94%"}, {"frequency_cm-1": 164, "symmetry": "Eg", "kinetic_energy_and_motion": "Sr 77%, Pt 21%"}, {"frequency_cm-1": 323, "symmetry": "Eg", "kinetic_energy_and_motion": "P 98%; stretches Pt–P"}, {"frequency_cm-1": 429, "symmetry": "A1g", "kinetic_energy_and_motion": "P 94%; stretches Pt–P"}], "optical_modes_by_where_symmetry_allows_them": {"Raman": "2A1g + B1g + 3Eg", "infrared": "4A2u + 5Eu", "neither Raman nor infrared": "A1u + 2B1u + B2u"}}, "ground_state": {"method": "r²SCAN", "program": "dft", "energy_above_hull_meV_per_atom": 0, "magnetic_order": "none"}, "notes_on_the_results": {"notes": ["In r²SCAN the crystal has no gap, so any laser would be in resonance.", "The lowest frequency is too near zero to tell whether the crystal would distort, since for such a vibration a real one under 20 cm⁻¹ can't be told from an imaginary one.", "Its harmonic spectrum, by frozen waves, has a mode of 17i cm⁻¹ at A, so the crystal may distort at 0 K, and all of this is for the undistorted structure."]}, "run_times": {"this_property": ["r²SCAN DFPT Γ-point phonons with their ground state (10 atoms, 490 k-points): 14 min on 16 vCPUs (AMD EPYC)."]}}